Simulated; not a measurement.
{"formula": "WO2", "space_group": "P2_1/c", "property": "relaxed structure and ground state", "method": {"name": "r²SCAN+D3", "program": "dft", "in_general": "The crystal is relaxed with density functional theory in a plane-wave PAW code, using r²SCAN+D3, with spin. That is r²SCAN, a meta-GGA functional, with the D3(BJ) correction for dispersion forces. DFT starts from a learned potential's guess (PET-MAD or PET-OMat) where that lies near the starting structure, and from the starting structure too where the guess goes far. A few collinear magnetic orders are tried wherever a moment survives, and the relaxation keeps the starting symmetry unless such an order lowers it. All this is at 0 K, for perfectly ordered crystals, without zero-point energy, spin–orbit coupling or a Hubbard U. D3 adds an attraction between pairs of atoms, whose strength goes by their elements and their numbers of neighbours. It is used with Becke–Johnson damping and without its three-body term. D4 has one, but its pair terms differ too, since they depend on charges and have other fitted numbers. In the binding between layers, chains or molecules, that difference outweighed the triples in about half of 38 crystals that we compared. For some elements the pairs' strength can change abruptly with the number of neighbours, which put steps of up to 75 meV per atom in the energies of their measured crystals as we scaled the cells. Such steps turned up with Cr, Mn, Fe, Co, Ni, Ge, Mo, Tc, Ru, Pd, In, Sn, W, Re, Tl and Pb, though seldom with some of them."}, "notes": ["The dispersion term of r²SCAN+D3 can change abruptly with an atom's number of neighbours. As we scaled measured crystals' cells, this put steps of up to 8 meV per atom in the energies of some with W. We didn't check this crystal or its elements' references for such a step. One could make its cell and energy wrong."], "values": {"volume_Å3_per_atom": 11.03, "density_g_per_cm3": 10.83, "formation_energy_eV_per_atom": -2.102, "band_gap_eV": 0.0, "magnetic_order": "none"}, "structure": {"cell": {"a": 5.549, "b": 4.904, "c": 5.659, "beta": 120.77}, "sites": [["W", "4e", 0.229, 0.0072, 0.2144], ["O", "4e", 0.1144, 0.7198, 0.3779], ["O", "4e", 0.3897, 0.1979, 0.5929]], "relaxed_in": "r²SCAN+D3", "starting_structure": "a guess that was made from an entry of the Crystallography Open Database, and that a learned potential may have relaxed", "before_relaxation": {"space_group": "P2_1/c", "cell": {"a": 5.564, "b": 4.899, "c": 5.664, "beta": 120.44}, "sites": [["W", "4e", 0.2309, 0.0088, 0.2162], ["O", "4e", 0.1138, 0.7212, 0.3793], ["O", "4e", 0.3901, 0.1981, 0.5916]]}}, "notes_on_the_results": {"notes": ["Relaxed WO₂: space group P2_1/c, 12 atoms in the primitive cell, 11.03 Å³ per atom, 10.83 g/cm³", "Neighbours: W has 6 O at 1.96 to 2.08 Å and 1 W at 2.46 Å [WO₆ octahedron, angles 83 to 104°]. O1 has 3 W (1 at 1.96, 1 at 1.99 and 1 at 2.01 Å). O2 has 3 W (1 at 2.00 and 2 at 2.08 Å).", "Formation energy: −2.102 eV per atom, from bcc W (space group Im-3m) and O₂ molecules.", "Magnetism: no moments. No lower state came from starting with parallel or opposed spins.", "Band gap (r²SCAN+D3): none, so it is a metal. Its electrons could fill whole bands, but these overlap the next by at least 0.72 eV. The density of states at the Fermi level, averaged over about 0.1 eV, is 0.13 per eV per atom."]}, "run_times": {"this_calculation": ["The learned potential PET-MAD, first guess at the structure, which DFT may not use (12 atoms): 10 s on 4 vCPUs (Intel Xeon).", "r²SCAN+D3 single point, 8 runs (12 atoms): from 4 s (120 k-points, light settings) to 10 s (120 k-points, spin-polarised, light settings) on 4 vCPUs (AMD EPYC), summing to 55 s.", "r²SCAN+D3 single point, 4 runs: from 4 s (12 atoms, 120 k-points, spin-polarised, light settings) to 19 s (24 atoms, 72 k-points, spin-polarised, light settings) on 16 vCPUs, summing to 34 s.", "r²SCAN+D3 relaxation (12 atoms, 288 k-points, 7 steps): 14 s on 16 vCPUs (AMD EPYC).", "r²SCAN+D3 single point with band energies (12 atoms, 320 k-points, bands at 442 k-points): 8 s on 16 vCPUs (AMD EPYC).", "s-dftd3, D3 dispersion energies at several volumes (12 atoms): 1 s on 4 vCPUs (Intel Xeon).", "Together these used 19 vCPU-minutes."]}}